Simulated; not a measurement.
{"material": "amorphous Hf₄₇Si₃₁Zr₁₃Mg₉ oxide", "nominal_atomic_percent": {"Hf": 16.15, "Mg": 3.09, "O": 65.64, "Si": 10.65, "Zr": 4.47}, "how_its_cells_were_made": "The learned potential PET-MAD-S 1.6 cooled 6 melts of about 99 atoms (starting temperature 3900 to 4400 K) at 86 to 97 K/ps, with its pressure corrected to DFT's, to 45% of their starting temperature, and then to 300 K in a few ps. VASP, in r²SCAN+rVV10 without spin, then relaxed each glass's atoms and volume at 0 K. Springs kept the hot anions from pairing. So fast a quench leaves more disorder than a real glass has, and the composition may really crystallise or unmix.", "cell": "Number 6 of 6. One cell's values scatter about the glass's.", "atoms_in_the_cell": {"Hf": 16, "Mg": 3, "O": 65, "Si": 10, "Zr": 5}, "structure": {"method": "A learned potential's quench, last relaxed in r²SCAN+rVV10 by our DFT code.", "cubic_cell_side_angstrom": 10.747, "positions_angstrom": {"Hf": [[4.02, 4.1, 7.18], [8.08, 8.3, 5.95], [1.58, 5.37, 4.79], [9.47, 7.69, 8.96], [3.26, 8.35, 9.29], [1.36, 5.71, 8.58], [6.94, 4.92, 4.7], [0.91, 8.26, 6.35], [9.55, 6.53, 3.46], [2.7, 0.51, 7.29], [2.68, 2.5, 2.95], [6.84, 6.69, 1.1], [6.24, 6.85, 8.29], [7.0, 9.58, 9.83], [0.72, 10.33, 9.9], [9.41, 9.01, 1.67]], "Mg": [[9.35, 5.28, 6.81], [10.57, 0.27, 5.35], [10.02, 1.44, 2.65]], "O": [[3.77, 3.58, 1.58], [2.32, 5.14, 6.62], [0.36, 2.01, 6.45], [5.04, 5.32, 8.63], [6.11, 2.72, 7.68], [7.49, 2.51, 9.85], [0.15, 6.71, 10.07], [5.99, 0.42, 9.11], [8.54, 2.41, 1.54], [10.63, 6.75, 7.43], [2.29, 7.58, 7.78], [0.21, 7.0, 4.84], [10.48, 4.52, 5.42], [4.82, 2.79, 9.87], [8.61, 4.62, 3.15], [3.22, 6.96, 2.51], [0.74, 2.75, 1.95], [8.76, 6.95, 1.61], [6.1, 0.89, 2.96], [5.35, 4.9, 5.84], [10.51, 4.27, 8.33], [1.43, 3.18, 4.43], [6.68, 9.7, 5.24], [8.12, 6.63, 7.59], [2.65, 4.14, 8.83], [1.91, 8.74, 0.06], [6.79, 8.79, 1.37], [8.43, 8.35, 3.7], [3.2, 4.65, 3.89], [0.36, 10.4, 1.3], [0.57, 5.38, 2.7], [2.75, 10.26, 9.06], [1.69, 4.83, 0.53], [4.65, 8.72, 4.17], [0.18, 7.89, 2.24], [7.86, 9.04, 8.08], [5.8, 7.77, 6.5], [9.79, 9.22, 5.94], [9.62, 2.06, 4.44], [3.49, 2.25, 6.94], [4.93, 5.91, 0.75], [9.27, 9.13, 10.43], [8.78, 10.61, 2.75], [6.61, 1.88, 5.31], [4.23, 9.99, 6.59], [8.54, 1.65, 7.33], [7.62, 0.23, 0.41], [1.1, 1.15, 8.66], [9.82, 1.31, 10.14], [2.56, 7.47, 5.04], [6.25, 6.23, 3.16], [7.44, 7.21, 9.95], [5.27, 8.38, 9.32], [1.5, 10.18, 6.14], [2.36, 9.27, 2.98], [8.31, 6.37, 5.16], [0.12, 9.13, 8.45], [7.95, 3.94, 6.23], [0.83, 0.54, 3.63], [2.83, 6.49, 10.03], [2.7, 0.83, 1.82], [4.08, 1.9, 4.21], [7.21, 4.7, 0.91], [9.83, 4.43, 0.77], [5.97, 3.58, 3.43]], "Si": [[5.19, 9.09, 5.71], [8.47, 4.07, 1.61], [5.66, 2.05, 3.99], [8.37, 1.58, 0.11], [7.35, 2.47, 6.62], [1.61, 10.57, 2.42], [10.74, 2.94, 5.15], [3.18, 8.1, 3.69], [0.52, 4.25, 1.48], [6.05, 2.04, 9.19]], "Zr": [[1.5, 6.96, 0.97], [10.24, 2.32, 8.29], [4.59, 5.16, 2.65], [6.95, 9.9, 3.1], [3.84, 4.47, 10.42]]}}, "density": {"method": "The volume that VASP's r²SCAN+rVV10 gave after the learned potential's quench.", "known_error": "It was 4% from the measured density (root mean square) in 45 oxide glasses and dense films.", "g_per_cm3": 6.3}, "thermal_conductivity": {"method": "Calculated by the harmonic theory of Allen and Feldman, in r²SCAN+rVV10 without spin, by our plane-wave PAW DFT code. That relaxed the cell's atoms again at its volume, to 0.003 eV/Å, and found its force constants by perturbation theory, at 500 eV and Γ. They were interpolated to 4×4×4 wavevectors, with the long-ranged forces of the Born charges. A mode's diffusivity sums its couplings to the others by the heat flux, and we gave that sum's delta function a Gaussian's standard deviation of 1.3 meV, which is four spacings of the lower half of the modes. The modes have Bose–Einstein statistics, and the structure is frozen at every temperature. Anharmonicity, the long free paths of sound waves, any electrons' heat and a film's interfaces are left out.", "known_error": "It usually reads low, and it failed its check on films. For about 55 bulk oxide glasses at room temperature, it gave a median 0.8 of the measured value, and 0.65 to 1.1 for eight in ten. About a quarter of those were measured as diffusivities, which we multiplied by our own heat capacities. For 19 oxide and nitride films the median was 0.8 too, but that range was 0.5 to 1.6, and it predicted the changes between one laboratory's films no better than assuming none. In–Zn and In–Ga–Zn oxides read 0.45 to 0.75, and no oxide of Hf or Zr could be checked. Other temperatures are nearly unchecked, and the cold values can be much lower still, as Si₃N₄'s was at 100 K.", "at_300_k_w_per_m_k": 0.747, "along_x_y_and_z_at_300_k_w_per_m_k": [0.745, 0.732, 0.764], "by_temperature_w_per_m_k": {"100 K": 0.361, "150 K": 0.504, "200 K": 0.611, "250 K": 0.69, "300 K": 0.747, "400 K": 0.821, "500 K": 0.864, "600 K": 0.891}}, "dielectric_response": {"method": "Perturbation theory in r²SCAN+rVV10 by our DFT code, on a shifted 2×2×2 mesh, with the ions' part from the harmonic modes at Γ. One soft mode can dominate that part in a cell.", "known_error": "These weren't themselves checked against measurements. In 356 oxide cells both constants were a median 2% above those of a method in VASP, whose static constant erred by about 25% against measured oxides. That one was 1.6 to 1.8 times too high for five of nine films with much La or Zr, and only 0.4 to 0.6 of the four highest measured constants, those of Nb₂O₅, SrTa₂O₆, LaLuO₃ and a bismuth borate.", "electronic_dielectric_constant": 3.63, "static_dielectric_constant": 15.2, "mean_born_charges_e": {"Hf": 4.79, "Mg": 2.19, "O": -2.18, "Si": 3.45, "Zr": 4.8}}, "run_times": ["r²SCAN+rVV10 relaxation, perturbation theory with a field and Allen–Feldman sums in our DFT code (99 atoms): 689 s on 16 vCPUs (AMD EPYC)."]}